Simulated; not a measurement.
{"formula": "Ba2AuO3", "space_group": "Cmcm", "property": "band gap under pressure", "method": {"name": "r²SCAN, from cells of slightly less and more volume with the shape and atoms relaxed, at 0 K", "program": "dft", "known_error": "In our tests of r²SCAN on nine mostly stiff crystals without moments, the gap's dE/d ln V was on average 1.0 eV from the measured one and its dE/dP 7 meV per GPa, though a soft crystal's error per GPa can be many times that."}, "notes": ["The slopes leave out spin–orbit coupling, which can change them.", "The remaining notes are on the crystal's structure and ground state.", "In our tests on compounds of Rh, Ir, Pd, Pt or Au with oxygen or a halogen, the gap in r²SCAN was typically 30 to 50% narrower than HSE06's, which may itself be too wide."], "caution": "Some of these results are doubtful; see the notes after them.", "structure": {"cell": {"a": 13.078, "b": 5.909, "c": 11.496}, "sites": [["Ba", "8e", 0.3554, 0, 0], ["Ba", "8g", 0.1449, 0.0725, 0.25], ["Au", "4a", 0, 0, 0], ["Au", "4c", 0, 0.6187, 0.25], ["O", "8e", 0.1559, 0, 0], ["O", "8f", 0, 0.2635, 0.109], ["O", "8g", 0.1566, 0.6043, 0.25]], "relaxed_in": "r²SCAN", "starting_structure": "a guess, made by putting other elements into another crystal's structure, and relaxing or resizing it with learned potentials"}, "values": {"gap_slope_with_pressure_meV_per_GPa": null, "gap_slope_with_log_volume_eV": null, "least_direct_gap_slope_with_log_volume_eV": -0.41, "hydrostatic_bulk_modulus_GPa": 73.0}, "ground_state": {"method": "r²SCAN", "program": "dft", "energy_above_hull_meV_per_atom": 0, "band_gap_eV": 2.48, "band_gap_with_spin_orbit_eV": 2.4, "magnetic_order": "none"}, "notes_on_the_results": {"notes": ["With 2% less and more volume (steps of 0.02 in ln V), and the shape and atoms relaxed, the pressure changes by +1.53 and −1.39 GPa, which is a bulk modulus of 73.0 GPa. Each 1% of volume changes a by 0.09%, b by 0.45% and c by 0.46%.", "The r²SCAN gap changes by −2 meV when squeezed and by −9 meV when stretched. Those make no single slope. The squeezed side alone gives a dE/d ln V of 0.09 eV and the stretched side −0.43, and neither counts as a result.", "The least direct gap changes by +8 meV when squeezed and by −8 meV when stretched, so its dE/d ln V is −0.41 eV and its dE/dP is 5.6 meV per GPa.", "A slope of under 1 eV in the volume is within the method's error, so even its sign is unsure."]}, "run_times": {"this_property": ["r²SCAN relaxation in a fixed cell, 6 runs (24 atoms, 120 k-points): from 22 s (2 steps) to 37 s (4 steps) on 16 vCPUs (AMD EPYC), summing to 3.0 min.", "r²SCAN single point with band energies, 3 runs (24 atoms, 24 k-points, bands at 26 k-points): 11 to 14 s each on 16 vCPUs (AMD EPYC), summing to 38 s.", "Together these used 58 vCPU-minutes."]}}